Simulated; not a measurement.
{"formula": "Bi3FeMo2O12", "space_group": "C2/c", "property": "the electronic and static permittivities, Born charges and optical vibrations at Γ", "method": {"name": "the dielectric response, starting from the crystal as relaxed in r²SCAN+U (U = 2.5 eV on Fe and 2.7 eV on Mo)", "program": "our DFT code", "run_in": "r²SCAN+U, with HSE06's ε∞", "as_run": ["Our DFT code calculated the vibrations at Γ and the Born charges in r²SCAN+U, from the forces and the Berry phases with atoms moved, for the relaxed crystal, in its magnetic order and averaged over that order's domains. Perturbation theory here doesn't take that functional with spin, so the electronic permittivity is HSE06's, on the same structure. In our tests HSE06's electronic permittivity was 5% below the measured one in MnO, and 7 to 25% below PBEsol+U's in four oxides."], "by_quantity": ["birefringence: HSE06, on the structure from r²SCAN+U, of the electrons alone, at long wavelengths; in size", "electronic permittivity: HSE06, on the structure from r²SCAN+U", "refractive index: HSE06, on the structure from r²SCAN+U, of the electrons alone, at long wavelengths"], "in_general": "Perturbation theory gives the electronic permittivity and, except in most magnets, the Born charges. Where it can't take the ground state's functional, another stands in. Harmonic vibrations give the ions' part. Against measurements, r²SCAN's electronic permittivity was typically 5% off (HSE06's 2%), at worst 31% high or 66% low, and the top frequency 3%. Across 120 crystals, r²SCAN's static permittivity was typically 4% off below 20, and 21% above. Our DFT code gives the electrons' response and force constants. A repeat uses VASP. Our own scripts take slopes where runs give only forces or Berry phases, impose symmetry and sum rules, find the modes, and apply Gonze and Lee's formulas."}, "notes": ["Our DFT code calculated the vibrations at Γ and the Born charges in r²SCAN+U, from the forces and the Berry phases with atoms moved, for the relaxed crystal, in its magnetic order and averaged over that order's domains. Perturbation theory here doesn't take that functional with spin, so the electronic permittivity is HSE06's, on the same structure. In our tests HSE06's electronic permittivity was 5% below the measured one in MnO, and 7 to 25% below PBEsol+U's in four oxides."], "values": {"electronic_permittivity": "5.1 (in HSE06, on the structure from r²SCAN+U)", "static_permittivity": 26.3, "refractive_index": "2.259 (in HSE06, on the structure from r²SCAN+U)", "birefringence": "0.097 (in HSE06, on the structure from r²SCAN+U)", "lowest_optical_vibration_at_Γ_in_cm⁻¹": "48 (in r²SCAN+U)", "highest_vibration_at_Γ_without_the_longitudinal_shift_in_cm⁻¹": "899 (in r²SCAN+U)", "highest_vibration_at_Γ_with_the_longitudinal_shift_in_cm⁻¹": 909}, "structure": {"cell": {"a": 16.95, "b": 11.656, "c": 5.283, "beta": 107.41}, "sites": [["Bi", "4e", 0, 0.1537, 0.25], ["Bi", "8f", 0.1515, 0.3873, 0.4071], ["Fe", "4e", 0, 0.6198, 0.25], ["Mo", "8f", 0.1684, 0.1275, 0.924], ["O", "8f", 0.0497, 0.2953, 0.5277], ["O", "8f", 0.0876, 0.4583, 0.0056], ["O", "8f", 0.092, 0.0464, 0.6963], ["O", "8f", 0.1153, 0.2089, 0.1178], ["O", "8f", 0.2171, 0.2123, 0.74], ["O", "8f", 0.2464, 0.0415, 0.1423]], "relaxed_in": "r²SCAN+U (U = 2.5 eV on Fe and 2.7 eV on Mo)", "starting_structure": "a calculated one from the Materials Project"}, "notes_on_the_results": {"notes": ["Electronic permittivity ε∞, with the ions held: 4.83 along b, and from 5.21 to 5.27 in the plane of a and c, with a mean of 5.10. Well below the gap and above the vibrations, the mean gives a refractive index of 2.259, and the birefringence is 0.097.", "Born charges in e, as means over directions, with their range over an element's sites: Bi +4.96 to +5.09, Fe +3.47, Mo +5.36, O −2.73 to −2.09.", "Static permittivity, with the ions free and the cell held: 26.2 along b, and from 24.1 to 28.6 in the plane of a and c, with a mean of 26.3. Of the 21.2 that the ions add to the mean, 3.91 comes from the vibration at 77 cm⁻¹ (kinetic energy 42% Mo, 37% O and 20% Bi), 3.83 from that at 76 cm⁻¹ (40% Bi, 29% Mo and 29% O) and 2.73 from that at 113 cm⁻¹ (44% O, 32% Bi and 24% Mo). The lowest vibration that adds 0.1 or more is at 65 cm⁻¹ (73% Bi, 14% Mo and 11% O), and adds 0.42. The polar vibrations' mean frequency, weighted by what each adds and taken over inverse squares, is 101 cm⁻¹.", "Optical vibrations at Γ, without the longitudinal shift, run from 48 to 899 cm⁻¹, and number 105. The lowest one's kinetic energy is 89% Bi, and the highest one's 97% O. With the field that a long polar wave brings, the highest frequency in any direction is 909 cm⁻¹, and that vibration's kinetic energy is 91% O.", "A comparison in PBEsol, with a U of 3.5 eV on Fe and 4.38 eV on Mo, on the crystal relaxed again, gave no result. One of its runs stopped before its end."]}, "run_times": {"this_calculation": ["Our DFT code, r²SCAN+U finite-difference Γ-point phonons with their ground state (72 atoms, 3×3×3 k-mesh, spin-polarised): 8.9 h on 16 vCPUs (AMD EPYC).", "Our DFT code, r²SCAN+U single point with Berry-phase polarisation, 109 runs (72 atoms, 3×3×3 k-mesh, spin-polarised): 12 to 57 min each on 16 vCPUs, summing to 38 h.", "Our DFT code, HSE06 single point (72 atoms, 8 k-points, spin-polarised): 3.6 min on 16 vCPUs (AMD EPYC).", "Our DFT code, HSE06 DFPT permittivity and Born charges with their ground state (72 atoms, 8 k-points, spin-polarised): 13 h on 32 vCPUs (Intel Xeon).", "Our DFT code, PBEsol+U single point, 2 runs (72 atoms, spin-polarised): 43 s (18 k-points) and 71 s (48 k-points) on 16 vCPUs (AMD EPYC).", "Our DFT code, PBEsol+U relaxation (72 atoms, 18 k-points, spin-polarised, 7 steps): 1.9 min on 16 vCPUs (AMD EPYC).", "Our DFT code, PBEsol+U single point with band energies, 3 runs (72 atoms, 48 k-points, spin-polarised): from 91 s (bands at 23 k-points) to 2.2 min (bands at 37 k-points) on 16 vCPUs (AMD EPYC), summing to 5.6 min.", "Our DFT code, PBEsol+U DFPT Γ-point phonons, permittivity and Born charges with their ground state, unfinished (72 atoms, 3×3×3 k-mesh, spin-polarised): 20 h on 32 vCPUs (AMD EPYC).", "Together these used 1812 vCPU-hours."]}}